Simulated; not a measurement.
{"material": "amorphous Cu₆₁Si₃₉", "nominal_atomic_percent": {"Cu": 61.0, "Si": 39.0}, "how_its_cells_were_made": "The learned potential PET-MAD-S 1.6 cooled 6 melts of about 100 atoms (starting temperature 1000 to 1100 K) at 11 to 12 K/ps, with its pressure corrected to DFT's, to 45% of their starting temperature, and then to 300 K in a few ps. VASP, in r²SCAN at one k-point, without spin, then relaxed each glass's atoms and volume at 0 K. So fast a quench leaves more disorder than a real glass has, and the composition may really crystallise or unmix.", "cell": "Number 5 of 6. One cell's values scatter about the glass's.", "atoms_in_the_cell": {"Cu": 60, "Si": 38}, "structure": {"method": "A learned potential's quench, relaxed in r²SCAN by VASP.", "cubic_cell_side_angstrom": 10.855, "positions_angstrom": {"Cu": [[6.54, 8.96, 9.86], [2.77, 9.86, 7.56], [7.31, 8.29, 3.91], [1.0, 8.48, 6.06], [4.42, 5.08, 5.62], [6.72, 4.14, 4.69], [0.63, 5.56, 7.92], [8.95, 5.97, 8.12], [7.29, 6.36, 6.01], [8.52, 5.79, 10.79], [4.71, 3.02, 1.0], [5.28, 9.4, 7.71], [5.43, 10.69, 5.41], [1.62, 0.49, 9.71], [1.3, 8.56, 9.28], [8.08, 2.72, 6.93], [0.23, 10.19, 7.76], [6.13, 5.09, 0.57], [3.96, 3.28, 7.51], [3.84, 1.83, 9.73], [10.1, 6.62, 5.94], [4.78, 8.76, 3.66], [10.02, 2.6, 5.39], [1.66, 3.53, 6.43], [8.75, 9.7, 2.39], [4.64, 0.89, 7.58], [8.56, 9.79, 8.42], [3.19, 5.01, 1.44], [10.82, 4.78, 4.25], [8.84, 3.44, 3.33], [8.52, 6.09, 3.88], [3.24, 4.3, 9.82], [6.22, 4.46, 7.31], [6.84, 2.3, 0.02], [7.85, 1.37, 2.21], [7.9, 3.89, 9.27], [3.46, 1.66, 5.37], [7.95, 10.66, 0.09], [2.39, 4.54, 4.04], [0.21, 9.83, 3.69], [0.99, 4.99, 0.06], [7.8, 1.28, 4.81], [3.4, 7.52, 5.66], [3.2, 6.8, 3.23], [10.75, 1.63, 7.47], [10.6, 8.92, 0.5], [10.08, 7.61, 2.62], [3.19, 2.45, 2.89], [4.93, 6.81, 7.59], [3.21, 0.63, 1.07], [7.75, 9.75, 5.9], [6.47, 8.94, 1.62], [5.56, 1.93, 3.7], [4.54, 6.38, 10.14], [1.2, 3.09, 9.0], [5.64, 0.5, 1.25], [10.08, 0.43, 1.2], [1.05, 1.67, 2.11], [1.5, 0.15, 5.63], [5.73, 6.4, 3.97]], "Si": [[3.88, 0.18, 3.37], [4.62, 4.31, 3.31], [5.45, 3.75, 9.44], [7.29, 6.66, 1.93], [2.26, 6.42, 9.53], [8.38, 8.17, 0.36], [10.51, 6.89, 10.02], [2.49, 9.2, 4.22], [1.44, 8.28, 2.27], [10.05, 0.34, 9.69], [1.29, 2.4, 4.33], [10.0, 1.18, 3.45], [6.94, 0.61, 7.2], [2.14, 9.55, 0.4], [1.16, 5.86, 2.3], [2.36, 1.38, 7.55], [10.16, 8.06, 7.86], [10.85, 2.39, 0.06], [4.87, 7.08, 1.59], [8.12, 1.52, 9.03], [1.51, 6.09, 5.59], [5.75, 8.14, 5.78], [2.3, 2.81, 0.5], [5.84, 0.4, 9.6], [3.69, 8.44, 9.23], [8.89, 3.48, 0.72], [9.75, 5.26, 2.02], [8.84, 4.63, 5.73], [9.47, 8.53, 4.79], [6.73, 3.54, 2.25], [6.69, 6.02, 9.16], [2.96, 5.44, 7.43], [4.49, 9.29, 0.48], [9.94, 3.76, 7.97], [6.61, 10.53, 3.36], [5.76, 2.44, 6.07], [9.92, 0.0, 5.65], [7.3, 7.93, 7.81]]}}, "density": {"method": "The volume that VASP's r²SCAN gave after the learned potential's quench.", "known_error": "Against 31 measured amorphous metals it was 3% high on average, and its root-mean-square error in a change was 9%.", "g_per_cm3": 6.34}, "resistivity": {"method": "Calculated by the Kubo–Greenwood formula, in r²SCAN without spin, by our plane-wave PAW DFT code, at 500 eV on a shifted 3×3×3 mesh. The formula's delta function is broadened to a half-width of 0.1 eV at 1/e of its height. The conductivity is averaged over the axes. The structure is VASP's relaxed one, with no thermal motion, so the temperature enters only by the Fermi function. Spin–orbit coupling, localisation beyond the cell, and a real sample's impurities, voids and surfaces are left out.", "known_error": "It narrowly missed our bar on 93 measured amorphous metals with under 40% of Mn, Fe and Co. It was about 10% low on average, and the root-mean-square error of the logarithm was 26% (32% among films), against 53% for one constant. By a split made afterwards, the 71 that are based on transition metals give 21% against 28%, with 83% of clearly different pairs in the right order, where our bar is 85%. All ten that measure over 300 µΩ cm came out at 0.4 to 0.7 of that. Only one of the 93 held nitrogen, and none was a boride or phosphide of an early transition metal.", "cautions": ["Some of these results are doubtful; see the notes after them."], "at_300_k_microohm_cm": 192.0, "at_other_broadenings_microohm_cm": {"0.05 eV": 343.0, "0.2 eV": 140.0, "0.4 eV": 129.0}, "notes_on_the_results": {"cautions": ["In this cell, Bragg reflections are stronger than in most of our glasses, and such partial order can lower the resistivity.", "In this cell, the program found no broadening at which the conductivity is level at 300 K.", "Halving or doubling the broadening changes it by over a fifth, so it isn't converged.", "Among the checked alloys that were calculated at 100 to 200 µΩ cm, one constant did as well as this method (22%), so a small difference from another such alloy may not be real."]}}, "density_of_states": {"method": "Our sums over the same levels, in r²SCAN without spin, by our plane-wave PAW DFT code, each broadened by exp(−x²/s²) with s = 0.15 eV, and counting both spins.", "known_error": "It wasn't checked against measurements. A measured Sommerfeld coefficient is larger than the bare one, by the electrons' coupling to vibrations and spins.", "at_the_fermi_level_per_ev_and_atom": 0.26}, "run_times": ["r²SCAN ground state and Kubo–Greenwood sums in our DFT code (98 atoms): 173 s on 16 vCPUs (AMD EPYC)."]}